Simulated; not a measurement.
{"formula": "Zr4C2Se", "space_group": "R-3m", "property": "relaxed structure and formation energy", "method": {"name": "r²SCAN", "program": "dft", "known_error": "On alloys and other crystals with few anions or none in our tests, it missed measured formation enthalpies by 0.05 eV per atom and volumes by 1.5% on average. Its competing phases and elements may have used any of our builds. Put on one zero, their energies agreed within 0.13 meV per atom in nine of ten, but about one magnetic run in fifty ended in another state."}, "notes": ["A learned potential took the relaxation's first steps, and DFT finished it. No distortion of lower symmetry was looked for, except any that an order of spins or orbitals brings, so the crystal may be unstable against one.", "The hull is built from a list of measured and predicted phases of these elements, in the same method. Most of those were relaxed by a learned potential and then loosely by DFT, which in a few left the potential's cell as it was.", "In our tests the cohesive energies of 22 transition metals missed by 0.4 eV per atom on average, and a compound carries its elements' errors in proportion.", "The states at the Fermi level are averaged over about 0.1 eV.", "A label such as Zr1 counts that element's sites, in the structure's order.", "The formation energy is relative to ω-Zr (lower in r²SCAN than its usual form), graphite and trigonal Se.", "Our list of phases has no other structure of this formula, so none was compared."], "caution": "Some of these results are doubtful; see the notes after them.", "structure": {"cell": {"a": 3.422, "c": 35.119}, "sites": [["Zr", "6c", 0, 0, 0.1265], ["Zr", "6c", 0, 0, 0.2769], ["C", "6c", 0, 0, 0.4234], ["Se", "3a", 0, 0, 0]], "relaxed_in": "r²SCAN", "before_relaxation": {"source": "a calculated one from the Alexandria database", "space_group": "R-3m", "cell": {"a": 3.426, "c": 35.268}, "sites": [["Zr", "6c", 0, 0, 0.1267], ["Zr", "6c", 0, 0, 0.2769], ["C", "6c", 0, 0, 0.4239], ["Se", "3a", 0, 0, 0]]}}, "values": {"formation_energy_eV_per_atom": -1.056, "energy_above_hull_meV_per_atom": 56, "cohesive_energy_eV_per_atom": 6.84, "band_gap_eV": 0.0, "states_at_fermi_level_per_eV_per_atom": 0.33, "unenhanced_sommerfeld_coefficient_mJ_per_K2_per_mol_of_atoms": 0.78, "density_g_per_cm3": 6.54, "volume_Å3_per_atom": 16.96, "magnetic_order": "ferromagnetic", "kind_of_order_is_decided_in_this_method": false, "net_moment_μB_per_formula_unit": 0.3, "dimensions_of_bonding": 3, "is_polar": false, "nearest_neighbours_Å": {"Zr–C": 2.3, "Zr–Se": 2.8}, "neighbours": {"Zr1": "3 C at 2.35 Å and 12 Zr (3 at 3.15, 6 at 3.42 and 3 at 3.45 Å)", "Zr2": "3 C at 2.30 Å, 3 Se at 2.80 Å and 9 Zr (3 at 3.15 and 6 at 3.42 Å) [ZrC₃Se₃ octahedron, angles 75 to 96°]", "C": "6 Zr (3 at 2.30 and 3 at 2.35 Å)", "Se": "6 Zr at 2.80 Å"}, "lowest_mixture_of_other_formulas": [{"formula": "Zr2CSe", "space_group": "P6_3/mmc", "share_of_atoms": 0.571, "formation_energy_eV_per_atom": -1.39, "structure_is_by_analogy": true}, {"formula": "Zr2C", "space_group": "Fd-3m", "share_of_atoms": 0.429, "formation_energy_eV_per_atom": -0.741, "structure_is_by_analogy": true}], "energy_above_that_mixture_meV_per_atom": 56}, "notes_on_the_results": {"notes": ["Through its 3 C, Zr1 shares edges with 3 Zr, and corners with 9 Zr (Zr–C–Zr 93 to 178°). Through its 3 C and 3 Se, Zr2 shares edges with 12 Zr, and corners with 6 Zr (Zr–C/Se–Zr 178 to 180°).", "The magnetic order is undecided, since a rougher run with opposed spins, which are slight within the atomic spheres, ended near or below parallel spins and wasn't followed up. DFT often gives a metal weak moments that the real one lacks, so this one's may not be real."]}, "run_times": {"relaxation_and_ground_state": ["The learned potential PET-MAD, first guess at the structure, which DFT may not use (7 atoms): 11 s on 4 vCPUs (AMD EPYC).", "r²SCAN single point, 11 runs: from 9 s (7 atoms, 289 k-points, light settings) to 19 s (14 atoms, 169 k-points, spin-polarised, light settings) on 4 vCPUs (AMD EPYC), summing to 2.2 min.", "r²SCAN single point, 3 runs (spin-polarised): from 10 s (14 atoms, 150 k-points, light settings) to 18 s (14 atoms, 196 k-points, light settings) on 16 vCPUs (AMD EPYC), summing to 40 s.", "r²SCAN relaxation, 2 runs (7 atoms, 432 k-points): 9 s (4 steps) and 14 s (spin-polarised, 6 steps) on 16 vCPUs (AMD EPYC).", "r²SCAN single point with band energies (7 atoms, 1,024 k-points, bands at 208 k-points, spin-polarised): 15 s on 16 vCPUs (AMD EPYC).", "Together these used 31 vCPU-minutes."]}}